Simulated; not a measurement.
{"formula": "Sr4GeTe5", "space_group": "I4", "property": "relaxed structure and formation energy", "method": {"name": "r²SCAN+rVV10", "program": "dft", "known_error": "On compounds with a large volume per atom in our tests, it missed measured formation enthalpies by 0.06 eV per atom and volumes by 1.7% on average. Its competing phases and elements may have used any of our builds. Put on one zero, their energies agreed within 0.13 meV per atom in nine of ten, but about one magnetic run in fifty ended in another state."}, "notes": ["A learned potential took the relaxation's first steps, and DFT finished it. No distortion of lower symmetry was looked for, except any that an order of spins or orbitals brings, so the crystal may be unstable against one.", "The values with spin–orbit coupling rest on a further run, with no atom moved. All the others leave it out.", "The hull is built from a list of measured and predicted phases of these elements, in the same method. Most of those were relaxed by a learned potential and then loosely by DFT, which in a few left the potential's cell as it was.", "A label such as Te1 counts that element's sites, in the structure's order.", "The formation energy is relative to fcc Sr (ferromagnetic in r²SCAN+rVV10, unlike the real metal; the moments lower that metal by about 8 meV per Sr atom), diamond Ge and trigonal Te.", "Our list of phases has no other structure of this formula, so none was compared.", "The gap in r²SCAN+rVV10 is typically 20 to 30% too narrow, by our tests.", "With spin–orbit coupling a gap in r²SCAN+rVV10 is usually too narrow, so it needn't be nearer the real one than the gap without."], "values": {"formation_energy_eV_per_atom": -1.589, "energy_above_hull_meV_per_atom": 57, "cohesive_energy_eV_per_atom": 4.02, "band_gap_eV": 2.17, "gap_is_direct": false, "least_direct_gap_eV": 2.41, "density_g_per_cm3": 4.96, "volume_Å3_per_atom": 35.51, "magnetic_order": "none", "formation_energy_with_spin_orbit_eV_per_atom": -1.581, "band_gap_with_spin_orbit_eV": 1.96, "least_direct_gap_with_spin_orbit_eV": 2.3, "dimensions_of_bonding": 3, "is_polar": true, "nearest_neighbours_Å": {"Ge–Te": 2.76, "Sr–Te": 3.28}, "neighbours": {"Sr": "6 Te at 3.28 to 3.39 Å [SrTe₆ octahedron, angles 83 to 93°]", "Ge": "5 Te (1 at 2.76 and 4 at 3.14 Å) [GeTe₅ square pyramid]", "Te1": "1 Ge at 2.76 Å and 4 Sr at 3.29 Å", "Te2": "1 Ge at 3.14 Å and 5 Sr at 3.28 to 3.39 Å"}, "lowest_mixture_of_other_formulas": [{"formula": "SrTe", "space_group": "Fm-3m", "share_of_atoms": 0.8, "formation_energy_eV_per_atom": -2.04, "structure_is_from": "the Materials Project"}, {"formula": "GeTe", "space_group": "R-3m", "share_of_atoms": 0.2, "formation_energy_eV_per_atom": -0.069, "structure_is_from": "Alexandria"}], "energy_above_that_mixture_meV_per_atom": 57}, "structure": {"cell": {"a": 10.361, "c": 6.616}, "sites": [["Sr", "8c", 0.0971, 0.301, 0], ["Ge", "2a", 0, 0, 0.4568], ["Te", "2a", 0, 0, 0.0395], ["Te", "8c", 0.0957, 0.2864, 0.4991]], "relaxed_in": "r²SCAN+rVV10", "before_relaxation": {"source": "a calculated one from the Alexandria database", "space_group": "I4", "cell": {"a": 10.449, "c": 6.683}, "sites": [["Sr", "8c", 0.0974, 0.3009, 0], ["Ge", "2a", 0, 0, 0.4557], ["Te", "2a", 0, 0, 0.0383], ["Te", "8c", 0.0956, 0.2863, 0.4987]]}}, "notes_on_the_results": {"notes": ["Through its 6 Te, Sr shares edges with 9 Sr and 2 Ge, and corners with 5 Sr (Sr–Te–Sr 171 to 175°) and 2 Ge. Through its 5 Te, Ge shares edges with 8 Sr, and corners with 8 Sr.", "No moments survive from a start with parallel spins.", "The band gap is indirect, from a point near k = (0.23, 0.1, 0) to the zone-boundary point k = (0.5, 0.5, 0). At their nearest, the two edges' k-points lie 0.29 Å⁻¹ apart. The least direct gap lies at the zone-boundary point k = (0.5, 0.5, 0). Here k is in the reciprocal axes of the conventional cell."]}, "run_times": {"relaxation_and_ground_state": ["The learned potential PET-MAD, first guess at the structure, which DFT may not use (10 atoms): 13 s on 4 vCPUs (AMD EPYC).", "r²SCAN+rVV10 single point, 2 runs (10 atoms): 11 s (3×3×3 k-mesh) and 15 s (32 k-points, spin-polarised) on 4 vCPUs (AMD EPYC).", "r²SCAN+rVV10 relaxation (10 atoms, 32 k-points, 6 steps): 22 s on 4 vCPUs (AMD EPYC).", "r²SCAN+rVV10 relaxation (10 atoms, 108 k-points, 4 steps): 18 s on 16 vCPUs (AMD EPYC).", "r²SCAN+rVV10 single point with band energies, 2 runs (10 atoms, 32 k-points): 12 s (bands at 40 k-points) and 16 s (bands at 38 k-points) on 16 vCPUs (AMD EPYC).", "r²SCAN+rVV10 single point with band energies, 2 runs (10 atoms, 32 k-points, bands at 10 k-points): 15 to 18 s each on 4 vCPUs (AMD EPYC).", "r²SCAN+rVV10+SOC single point with band energies, 2 runs (10 atoms, 3×3×3 k-mesh): 16 s (bands at 9 k-points) and 17 s (with a search for the band edges over many further k-points) on 16 vCPUs (AMD EPYC).", "Together these used 27 vCPU-minutes."]}}